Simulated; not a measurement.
{"formula": "CuMg2InS4", "space_group": "I-42m", "property": "point defect", "of": {"defect": "Zn on In's site"}, "method": {"name": "HSE06 supercell at one k-point, with the atoms held where r²SCAN left them after a search in PBEsol, and corrected for its size", "program": "VASP 6.6.1, with our DFT code for the band gap and the permittivities, and pydefect 0.10.1 for the correction", "known_error": "Only two deep acceptors' levels were checked, which were 0.06 and 0.13 eV deeper than measured; it binds localised holes less deeply than our study in r²SCAN, by up to 2 eV in the widest gaps."}, "notes": ["Charges from +1 to −1 were calculated, in a supercell of 48 atoms whose images lie 10.5 Å apart. There, at one mean-value k-point, away from Γ, VASP relaxed nine defect structures with PBEsol, and then, with r²SCAN, the best at each charge that the defect held. A relaxation stops, often at its first step in the second functional, once it is predicted to gain under 4 meV more in the first or 8 meV in the second, and that gain is counted. One that runs out of steps may have up to 50 meV left. The size correction (after Kumagai and Oba) uses a static permittivity of 7.9 to 8.0 by axis.", "Only the nearest neighbours are listed, so longer bonds may be left out.", "The remaining notes are on the crystal's structure and ground state.", "r²SCAN puts Cu's and Ag's filled d levels too high, so such a compound's gap is typically 0.6 to 1.1 eV too narrow, and can close."], "caution": "Some of these results are doubtful; see the notes after them.", "values": {"host_band_gap_eV": 2.4, "stable_charges": [0, -1], "further_charges_may_be_stable": true, "transition_levels": [{"charges": "0/-1", "above_valence_band_eV": 0.48, "below_conduction_band_eV": 1.93}]}, "structure": {"cell": {"a": 5.609, "c": 11.159}, "sites": [["Cu", "2a", 0, 0, 0], ["Mg", "4d", 0, 0.5, 0.25], ["In", "2b", 0, 0, 0.5], ["S", "8i", 0.2385, 0.2385, 0.1223]], "relaxed_in": "r²SCAN", "starting_structure": "a calculated one, made by putting other elements into a structure from the Materials Project or the Crystallography Open Database and relaxing it with the learned potential PET-OMat"}, "ground_state": {"method": "r²SCAN", "program": "our DFT code", "energy_above_hull_meV_per_atom": 28, "magnetic_order": "none"}, "notes_on_the_results": {"notes": ["VASP then ran HSE06 on three of the defect's structures and on the perfect cell, with the atoms held. Those are the states that were stable in r²SCAN or might become so, and the hybrid hasn't tested any other charge. The valence-band top is the perfect cell's highest level, moved by r²SCAN's step from its k-point to the true top, and the gap of 2.4 eV is HSE06's by our DFT code.", "As the Fermi level rises through the gap, the defect's charge goes from 0 to −1. (0/−1) lies 0.48 eV above the valence-band top and 1.93 eV below the conduction-band bottom. No positive state was found to be stable in the gap (but no starting structure put a second hole into the first one's distortion).", "Counting from the valence-band top, the study from r²SCAN's energies, in the same gap, has (0/−1) at 0.66 eV. That study's energy at a charge of 0 isn't plain r²SCAN's, whose self-interaction tends to spread a carrier. The trapped hole's energy is taken from its orbital, as calculated in the same structure without that carrier.", "At a charge of −1, it has 4 S at 2.37 Å, where In had 4 S at 2.48 Å. At a charge of 0, with one unpaired electron and 56% of the atoms' spin on two Cu, it has 4 S at 2.34 to 2.40 Å, where In had 4 S at 2.48 Å.", "With self-interaction taken out, the study in r²SCAN traps a hole 0.66 eV from the valence-band top, at a charge of 0. Methods can differ by half an eV or more on such a carrier, even on one structure.", "HSE06 often makes so wide a gap too narrow, by a few tenths of an eV or, in the widest, by over 2 eV, so levels may lie further from one edge or both than is given, and one just inside the true gap may be missed."]}, "run_times": {"this_property": ["Our DFT code, r²SCAN single point (8 atoms, 75 k-points): 8 s on 4 vCPUs (AMD EPYC).", "Our DFT code, HSE06 single point (8 atoms, 75 k-points): 22 s on 16 vCPUs (AMD EPYC).", "Our DFT code, r²SCAN single point with band energies (8 atoms, 5×5×5 k-mesh, bands at 4 k-points): 8 s on 4 vCPUs (AMD EPYC).", "Our DFT code, r²SCAN DFPT Γ-point phonons, permittivity and Born charges with their ground state (8 atoms, 5×5×5 k-mesh, further k-points of its own for the field's response): 29 s on 16 vCPUs (AMD EPYC).", "pydefect, finite-size charge corrections, 13 runs: 2 to 4 s each on 4 vCPUs, summing to 33 s.", "Its runs, timed or not, include those on the perfect crystal, and the semilocal search for the defect's structures."]}}